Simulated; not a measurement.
{"formula": "C4H6CuO6", "space_group": "P2_1/c", "property": "refractive index and optical absorption", "method": {"name": "r²SCAN+rVV10 by independent particles, moved to HSE06's gap, without excitons, local fields, phonons or spin–orbit coupling", "program": "dft", "known_error": "We have no test on magnets, and in our tests on 54 other crystals with direct gaps over 1.2 eV, it missed the refractive index measured below the gap by 3% on average."}, "notes": ["The onsets share the error of HSE06's gap. In our tests on nine magnetic oxides of copper, HSE06's gap was always wider than the measured one, by 1.4 eV on average.", "The remaining notes are on the crystal's structure and ground state.", "r²SCAN binds monovalent Cu in oxides too weakly against divalent Cu and the metal, by about 0.1 eV for each Cu atom in our test against measurement. So it makes Cu₂O unstable against CuO and Cu, though the real one is stable.", "Without a U, the gap in r²SCAN+rVV10 of a compound with moments on an open d shell can be several times too narrow.", "r²SCAN+rVV10 can choose the wrong magnetic order, or give one to a crystal that really has none."], "caution": "Some of these results are doubtful; see the notes after them.", "values": {"refractive_index_at_long_wavelengths": 1.6, "electronic_permittivity": 2.56, "refractive_index_at_589_nm": 1.62, "refractive_index_at_589_nm_by_polarisation": {"at 23° from c": 1.5, "at 41° from a": 1.62, "along b": 1.72}, "birefringence_at_long_wavelengths": 0.211, "birefringence_at_589_nm": 0.224, "abbe_number": 53, "onset_of_direct_absorption_at_1_per_μm_eV": 4.65, "onset_above_band_gap_eV": 0.27, "onset_of_direct_absorption_at_10_per_μm_eV": 4.71, "direct_absorption_at_589_nm_per_μm": 0, "efficiency_of_an_ideal_solar_cell_0.5_μm_thick_by_direct_absorption_percent": 0.0}, "structure": {"cell": {"a": 4.889, "b": 8.949, "c": 7.256, "beta": 107.62}, "sites": [["Cu", "2a", 0, 0, 0], ["H", "4e", 0.2565, 0.1395, 0.6138], ["H", "4e", 0.3875, 0.1697, 0.4147], ["H", "4e", 0.5286, 0.125, 0.1409], ["C", "4e", 0.059, 0.7164, 0.1401], ["C", "4e", 0.2457, 0.2144, 0.4923], ["O", "4e", 0.1613, 0.5999, 0.2309], ["O", "4e", 0.2021, 0.6633, 0.6531], ["O", "4e", 0.3226, 0.1368, 0.0543]], "relaxed_in": "r²SCAN+rVV10", "starting_structure": "a measured one from the Crystallography Open Database"}, "ground_state": {"method": "r²SCAN+rVV10", "program": "dft", "energy_above_hull_meV_per_atom": 156, "magnetic_order": "ferromagnetic", "kind_of_order_is_decided_in_this_method": false}, "notes_on_the_results": {"notes": ["Every transition is moved up by 2.72 eV, which makes the least direct gap 4.62 eV, as in HSE06. The band gap in HSE06 is 4.38 eV, and without a phonon or the flip of a spin nothing is absorbed between the two.", "The transition across r²SCAN+rVV10's least direct gap, at Γ, is forbidden or nearly so: its Kane energy 2|p|²/m is under 0.01 eV. No transition at that point up to 3.0 eV higher has a mean Kane energy of 1 eV. But absorption is strong just above that gap, so the transition across the least direct gap doesn't describe the edge.", "The polarisations' onsets lie close together: their spread, from where one reaches 1 per μm to where all do, is 0.07 eV.", "Up to 12 eV, the mean ε₂, smoothed by 0.1 eV, has 6 peaks, of which the lowest in energy and the most prominent are 0.51 at 4.8 eV, 1.3 at 6.4 eV, 1.6 at 8.9 eV and 1.9 at 10.5 eV.", "The shift exceeds the gap that it corrects, so the strength of the absorption near the edge is uncertain. Where that absorption is strong, the index is uncertain too, even at long wavelengths. In a magnet one shift for all transitions is crude, and those within an ion's own shell, which colour many such crystals, are missing. Local fields would lower the index and the absorption most for light polarised perpendicular to its layers. In our tests on four layered semiconductors, that index less the one within the layers was 0.2 to 0.6 too high, so a large birefringence may be half the real one, and a small one many times too small or of the wrong sign.", "The remaining notes are on the crystal's structure and ground state.", "Its volume ends 8% smaller and its cell's c ends 9% shorter than in the measured structure from which it began. The calculation leaves out thermal and zero-point expansion.", "The magnetic order is undecided, since the lowest states are too close to rank with confidence.", "The gap depends on the order: in r²SCAN+rVV10 and on the same k-points, another state, with opposed spins and no net moment, has a gap that is 0.06 eV wider."]}, "run_times": {"this_property": ["HSE06 single point with band energies (34 atoms, 24 k-points, bands at 4 k-points, spin-polarised): 56 s on 16 vCPUs (Intel Xeon).", "r²SCAN+rVV10 single point with independent-particle optics (34 atoms, 144 k-points, 156 bands, k·p interpolation between the k-points, spin-polarised): 43 s on 16 vCPUs (AMD EPYC).", "r²SCAN+rVV10 single point with independent-particle optics (34 atoms, 144 k-points, 1 k-point for the optics, 44 empty bands, spin-polarised): 95 s on 16 vCPUs (Intel Xeon).", "Together these used 52 vCPU-minutes."]}}